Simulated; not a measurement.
{"formula": "Ba3AuIn", "space_group": "Fmmm", "property": "relaxed structure and formation energy", "method": {"name": "r²SCAN", "program": "dft", "known_error": "On alloys and other crystals with few anions or none in our tests, it missed measured formation enthalpies by 0.05 eV per atom and volumes by 1.5% on average. Its competing phases and elements may have used any of our builds. Put on one zero, their energies agreed within 0.13 meV per atom in nine of ten, but about one magnetic run in fifty ended in another state."}, "notes": ["A learned potential took the relaxation's first steps, and DFT finished it. No distortion of lower symmetry was looked for, except any that an order of spins or orbitals brings, so the crystal may be unstable against one.", "The values with spin–orbit coupling rest on a further run, with no atom moved. All the others leave it out.", "The hull is built from a list of measured and predicted phases of these elements, in the same method. Most of those were relaxed by a learned potential and then loosely by DFT, which in a few left the potential's cell as it was.", "In our tests the cohesive energies of 22 transition metals missed by 0.4 eV per atom on average, and a compound carries its elements' errors in proportion.", "The states at the Fermi level are averaged over about 0.1 eV.", "A label such as Ba1 counts that element's sites, in the structure's order.", "The formation energy is relative to bcc Ba, fcc Au and tetragonal In.", "Our list of phases has no other structure of this formula, so none was compared."], "structure": {"cell": {"a": 7.829, "b": 10.585, "c": 18.475}, "sites": [["Ba", "8i", 0, 0, 0.2058], ["Ba", "16m", 0, 0.1997, 0.4019], ["Au", "8f", 0.25, 0.25, 0.25], ["In", "8g", 0.1854, 0, 0]], "relaxed_in": "r²SCAN", "before_relaxation": {"source": "a calculated one from the Alexandria database", "space_group": "Fmmm", "cell": {"a": 7.83, "b": 10.708, "c": 18.752}, "sites": [["Ba", "8i", 0, 0, 0.2033], ["Ba", "16m", 0, 0.1962, 0.4014], ["Au", "8f", 0.25, 0.25, 0.25], ["In", "8g", 0.188, 0, 0]]}}, "values": {"formation_energy_eV_per_atom": -0.571, "energy_above_hull_meV_per_atom": 7, "cohesive_energy_eV_per_atom": 2.96, "band_gap_eV": 0.0, "states_at_fermi_level_per_eV_per_atom": 0.72, "unenhanced_sommerfeld_coefficient_mJ_per_K2_per_mol_of_atoms": 1.69, "density_g_per_cm3": 6.28, "volume_Å3_per_atom": 38.28, "magnetic_order": "none", "formation_energy_with_spin_orbit_eV_per_atom": -0.574, "band_gap_with_spin_orbit_eV": 0.0, "states_at_fermi_level_with_spin_orbit_per_eV_per_atom": 0.79, "dimensions_of_bonding": 3, "is_polar": false, "nearest_neighbours_Å": {"In–In": 2.9, "Ba–Au": 3.39}, "neighbours": {"Ba1": "4 Au at 3.39 Å, 6 Ba (2 at 3.75, 2 at 4.19 and 2 at 4.24 Å) and 2 In at 4.07 Å", "Ba2": "2 Au at 3.46 Å, 6 Ba at 3.62 to 4.23 Å and 4 In (2 at 3.72 and 2 at 3.94 Å)", "Au": "8 Ba (4 at 3.39 and 4 at 3.46 Å)", "In": "1 In at 2.90 Å and 10 Ba (4 at 3.72, 4 at 3.94 and 2 at 4.07 Å)"}, "shortest_distances_of_other_pairs_Å": {"Au–Au": 3.91}, "lowest_mixture_of_other_formulas": [{"formula": "Ba28In11", "space_group": "Imm2", "share_of_atoms": 0.459, "formation_energy_eV_per_atom": -0.395, "structure_is_by_analogy": true}, {"formula": "BaAu", "space_group": "Pnma", "share_of_atoms": 0.4, "formation_energy_eV_per_atom": -0.789, "structure_is_from": "the Materials Project"}, {"formula": "BaIn", "space_group": "Cmcm", "share_of_atoms": 0.141, "formation_energy_eV_per_atom": -0.579, "structure_is_from": "the Materials Project"}], "energy_above_that_mixture_meV_per_atom": 7}, "notes_on_the_results": {"notes": ["No moments survive from a start with parallel spins. The first, coarse run had moments, which died in the relaxation."]}, "run_times": {"relaxation_and_ground_state": ["The learned potential PET-MAD, first guess at the structure, which DFT may not use (10 atoms): 15 s on 4 vCPUs (AMD EPYC).", "r²SCAN single point, 3 runs (10 atoms): from 16 s (96 k-points, light settings) to 25 s (96 k-points, spin-polarised, light settings) on 4 vCPUs (AMD EPYC), summing to 60 s.", "r²SCAN relaxation, 3 runs (10 atoms): from 15 s (240 k-points, 4 steps) to 31 s (96 k-points, spin-polarised, 7 steps) on 16 vCPUs (AMD EPYC), summing to 74 s.", "r²SCAN single point with band energies (10 atoms, 135 k-points, bands at 110 k-points): 18 s on 16 vCPUs (AMD EPYC).", "r²SCAN single point with density of states (10 atoms, 63 k-points, 504-point k-mesh for the density of states): 10 s on 16 vCPUs (AMD EPYC).", "r²SCAN+SOC single point with density of states (10 atoms, 63 k-points, 504-point k-mesh for the density of states): 38 s on 16 vCPUs (AMD EPYC).", "Together these used 42 vCPU-minutes."]}}